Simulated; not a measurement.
{"what": "the N 1s, In 3d, Al 2p and O 1s XPS lines at a defect", "defect": "a vacancy of O", "passivant": "2 N in place of 2 O beside it", "place": "0.0 Å into the bixbyite In₂O₃ from interface 1, bixbyite In₂O₃(001) under amorphous Al₂O₃", "stack": "amorphous Al₂O₃ on bixbyite In₂O₃(001)", "model": "The clean cell has 230 atoms and is 10.2 × 10.2 Å in the plane. It repeats 15 Å of bixbyite In₂O₃ and 12 Å of amorphous Al₂O₃, with no vacuum. The periodic stack has 15 Å of bixbyite In₂O₃(001), at its own lattice, and 12 Å of amorphous Al₂O₃, with two abrupt interfaces and no hydrogen. The glass was melted and quenched between the crystal's faces, with springs to keep the crystal whole, on the learned potential NEP89, and then annealed on the learned potential PET-MAD, while a restraint kept the layers from polarising along the normal. This one was chosen from 8 that r²SCAN relaxed, by their energies, gaps, built-in fields and odd coordinations. r²SCAN aged it by keeping whichever of 140 local disturbances lowered it, and relaxed its atoms and its period. It is one model of many possible local structures. The disorder of so small a cell leaves a built-in field of about 0.5 V/nm in the film, in HSE06, which shifts its levels with depth.", "method": "XPS binding energies by ΔSCF in VASP 6.6.1, with plane waves to 420 eV and PAW potentials, in the screened hybrid HSE06, the meta-GGA r²SCAN and the GGA PBEsol, each self-consistent. A binding energy is the total energy with one core electron taken from one atom, less the ground state's, with the atoms held. The valence electrons relax about the hole. The hole is spherical and has no spin, and the other core electrons are frozen, so there are no multiplets, spin–orbit splittings, satellites or widths. The structures were relaxed beforehand in our DFT code's HSE06. The runs have the one k-point (¼, ¼, ¼). The electron leaves the cell, and the hole's periodic images are removed by this study's own solution of Komsa and Pasquarello's model, with the layers' calculated optical permittivities. That leaves a lone hole at its nearest interface, with the thick layer on each side going on for ever, and with any layer of under 8.5 Å between them as it is. No layer has free carriers. The defect has the lowest form that a search found near its site, from starts that were built by rule or proposed by learned potentials. It's named as it was built, and its bonds show what it became. Only a few of the added and near atoms have a hole. Most near ones were picked for a bond to an added atom or for the largest change of their potential in our DFT code, so they aren't typical. Each charge has the spin that a search for lower electronic states found in our DFT code, and keeps it with the hole. Of the charges that stayed at the defect, those given are up to three that HSE06 has lowest as the Fermi level crosses the upper half of the gap of bixbyite In₂O₃, with the one at its top, and the neutral one of a bare O vacancy. None under −4 was tried, and those over +4 only for some impurities and added protons. The defect's own images are removed by that model too, with static permittivities, and its cell is lined up with the clean stack at the far atoms. The PAW files are Al_GW, In_d, N and O. VASP's warning from BRMIX comes once, as a charged cell's run starts from neutral atoms' densities, and is harmless there. Where mixing didn't settle, a run went on by direct minimisation, and any error from FEXCP is that first try's.", "known_errors": "Against measurements, this study's HSE06 values (r²SCAN's at metals) were off on average by 0.32 eV (28.4%) in 55 shifts of atoms at interfaces or defects (with the right sign in 50 of the 51 of 0.3 eV or more), 0.33 eV (12.1%) in 16 shifts between layers (with the right sign in 16 of the 16 of 0.3 eV or more) and 0.42 eV (42% of a typical shift of 1 eV) in 38 lines counted from another element's or from a metal's Fermi level. Our marks are 25% with nine right signs in ten for each of the first two groups, and 0.5 eV for the third. By those, the first misses. Without GeO₂'s values, whose miss led us to change Ge's PAW file, the first group was 0.29 eV (26.6%) off, and the first misses. 49 more measured values have no calculated one. A measured peak's assignment to a bonding is itself often inferred, and some were measured on another shell, as Ga's and Ge's 3d. Of the shifts in the first two groups, In's 2 were 0.20 eV (41%) off, too small; O's 12 were 0.50 eV (32.1%) off. As a test of the frozen core, HSE06's shifts between gas molecules were set against all-electron ΔSCF in PySCF: N 1s was, on average over 5 shifts, 0.07 eV (2%) off; In 3d was, in one shift, within 0.01 eV (1%); Al 2p was, on average over 2 shifts, 0.15 eV (12%) off; O 1s was, on average over 15 shifts, 0.02 eV (1%) off. In r²SCAN, a cell of twice the area moved six shifts in three clean stacks by up to 0.04 eV (4% of a shift of 1 eV), and a 4 × 4 mesh of k-points by up to 0.01. A shift between two layers includes this model's interface dipole. Its error can only be judged from the band offsets, which have the functional's own error too. Over this study's defects the size checks average 0.02, 0.03 and 0.07 eV at charges 0, ±1 and ±2 (about 9, 3 and 6% of the initial-state changes), though far-reaching forms have none. At ±3 and ±4, where few have one, the correction for the defect's images averages 0.4 eV (25%). No higher charge has one, so those are the least sure. ", "notes": ["With the defect in charge +4, Al151 lies 2.9 Å from its own site in the clean stack; N232 lies 1.9 Å from the site of O190, on which it was put; 24 bonds beyond the defect's own atoms have formed or broken, so the changes include a rearrangement of the stack.", "No value is given where a run didn't converge or gave no result. That is so in HSE06 for N232 in charge +4.", "No value is given where the hole pulls an empty level under the filled ones, and draws electrons into it, which sudden photoemission need not do. That is so in r²SCAN and PBEsol for N232 in charge +4.", "No value is given where the far atoms' levels don't move as a lone hole would move them, so that its images can't be removed. That is so in PBEsol for In44 in charge +4."], "conventions": "A shift is positive where the binding energy is higher, and counts from a layer's mean line in the clean stack: In 3d and O 1s from that of the bixbyite In₂O₃ and Al 2p from that of the amorphous Al₂O₃. A mean line is that of the layer's regular inner atoms, with their mean initial state and the mean screening of up to three of them. A shift's initial-state part is that of the core's Kohn–Sham level in the ground state, and its final-state part is the rest, which comes from how the hole is screened. Each binding energy is calculated as a difference from the same line in a gas, and put on an absolute scale by the measured N 1s at 405.56 eV in NH₃ (as given in Huang, J. Chem. Theory Comput., 20, 7990, 2024), Al 2p at 79.33 eV in Al(C₅H₇O₂)₃ (as given in Schaaf, Lawrence Berkeley Laboratory preprint LBL-4176, 1975, on an old scale that is probably about 0.2 eV low) and O 1s at 539.9 eV in H₂O (as given in Huang, J. Chem. Theory Comput., 20, 7990, 2024). A shift uses no measured value. The valence edge of bixbyite In₂O₃ is its bulk's, at the layer's middle in the clean stack, in each functional's own bands, and a crystal's includes spin–orbit coupling. Its distance from this cell's last filled level is our DFT code's, with r²SCAN's for PBEsol. A measurement from the Fermi level is higher by that level's height over the edge. An IAO charge is an atom's charge in our DFT code's intrinsic atomic orbitals, in HSE06, without the hole. Atoms keep their numbers in the clean stack. A depth counts from the plane that divides two layers, which an interface's own atoms can lie on either side of. Interface 1 is bixbyite In₂O₃(001) under amorphous Al₂O₃. Interface 2 is bixbyite In₂O₃(001) over amorphous Al₂O₃. Added atoms follow the last. A change is an atom's binding energy with the defect, less its own in the clean stack. Places in Å count from the defect's centre, with z across the layers. In the model of the images the defect is three Gaussian charges of either sign, at that centre and 4 Å above and below it, which add up to its own and are fitted to the far atoms' levels.", "mean_lines_of_the_clean_stack": [{"line": "In 3d", "layer": "bixbyite In₂O₃", "inner_atoms": 32, "of_which_a_hole_counts_in_the_mean": 3, "shift_eV": "the zero", "In 3d binding energy from the valence edge of bixbyite In₂O₃, less that of gaseous InCl₃ from the vacuum, eV": {"HSE06": -11.67, "r²SCAN": -11.04, "PBEsol": -10.78}, "standard_deviation_of_their_initial_state_shifts_in_PBEsol_eV": 0.08, "slope_of_the_layer's_initial_state_shifts_along_z_in_PBEsol_eV_per_nm": -0.09, "part of the line that is screening by the other layers, in the continuum model, eV": 0.03}, {"line": "O 1s", "layer": "bixbyite In₂O₃", "inner_atoms": 36, "of_which_a_hole_counts_in_the_mean": 3, "shift_eV": "the zero", "O 1s binding energy from the valence edge of bixbyite In₂O₃, eV": {"HSE06": 527.18, "r²SCAN": 527.84, "PBEsol": 528.2}, "standard_deviation_of_their_initial_state_shifts_in_PBEsol_eV": 0.05, "slope_of_the_layer's_initial_state_shifts_along_z_in_PBEsol_eV_per_nm": -0.09, "part of the line that is screening by the other layers, in the continuum model, eV": 0.02}, {"line": "Al 2p", "layer": "amorphous Al₂O₃", "inner_atoms": 26, "of_which_a_hole_counts_in_the_mean": 3, "shift_eV": "the zero", "Al 2p binding energy from the valence edge of bixbyite In₂O₃, eV": {"HSE06": 71.86, "r²SCAN": 72.52, "PBEsol": 72.75}, "standard_deviation_of_their_initial_state_shifts_in_PBEsol_eV": 0.36, "slope_of_the_layer's_initial_state_shifts_along_z_in_PBEsol_eV_per_nm": -0.27, "part of the line that is screening by the other layers, in the continuum model, eV": -0.06}, {"line": "O 1s", "layer": "amorphous Al₂O₃", "inner_atoms": 31, "of_which_a_hole_counts_in_the_mean": 3, "shift_eV": {"HSE06": 1.03, "r²SCAN": 1.11, "PBEsol": 1.05}, "O 1s binding energy from the valence edge of bixbyite In₂O₃, eV": {"HSE06": 528.22, "r²SCAN": 528.95, "PBEsol": 529.25}, "standard_deviation_of_their_initial_state_shifts_in_PBEsol_eV": 0.43, "slope_of_the_layer's_initial_state_shifts_along_z_in_PBEsol_eV_per_nm": -0.27, "part of the line that is screening by the other layers, in the continuum model, eV": -0.06}], "the_same_atoms_in_the_clean_stack": [{"atom": "In44", "place": "1.1 Å into the bixbyite In₂O₃ from interface 1", "bonds_angstrom": {"O227": 2.123, "O102": 2.128, "O172": 2.153, "O216": 2.161, "O99": 2.298, "O88": 2.334}, "iao_charge": 1.28, "In 3d shift, eV": {"HSE06": -0.1, "r²SCAN": -0.08, "PBEsol": -0.06}, "parts_of_PBEsol's_shift_eV": {"initial_state": -0.21, "final_state": 0.15}}, {"atom": "Al151", "place": "1.1 Å into the amorphous Al₂O₃ from interface 1", "bonds_angstrom": {"O115": 1.742, "O190": 1.746, "O172": 1.77, "O193": 1.774}, "iao_charge": 1.31, "Al 2p shift, eV": {"HSE06": -1.13, "r²SCAN": -1.14, "PBEsol": -1.08}, "parts_of_PBEsol's_shift_eV": {"initial_state": -1.0, "final_state": -0.08}}, {"atom": "O227", "place": "0.1 Å into the bixbyite In₂O₃ from interface 1", "bonds_angstrom": {"Al140": 1.722, "In41": 2.084, "In44": 2.123}, "bond_angles_degrees": [106, 113, 125], "iao_charge": -0.86, "O 1s shift, eV": {"HSE06": -0.24, "r²SCAN": -0.2, "PBEsol": -0.19}, "parts_of_PBEsol's_shift_eV": {"initial_state": -0.88, "final_state": 0.69}}], "with_the_defect": [{"charge": "+4", "net_spin_moment_mu_B": 0, "place": "0.9 Å into the amorphous Al₂O₃ from interface 1", "new_bonds_angstrom": {"In44–In48": 2.88, "In46–O117": 2.2, "O113–Al151": 1.86, "O116–Al140": 1.91, "O116–Al160": 1.83, "Al127–O194": 1.77, "Al130–O219": 1.76, "Al140–O216": 1.8, "Al143–O199": 2.26, "Al147–O183": 2.01, "Al151–O203": 1.79, "Al151–O224": 2.03, "Al151–O227": 1.83, "Al153–O215": 1.84, "Al159–O170": 1.79, "Al160–O205": 1.96, "N231–N232": 1.09}, "broken_bonds_angstrom": {"In43–O113": 3.21, "In45–O194": 2.71, "In48–O114": 3.78, "O110–Al141": 2.62, "O113–Al143": 3.24, "O116–Al127": 3.25, "Al125–O215": 3.08, "Al133–O165": 2.96, "Al133–O217": 3.37, "Al140–O203": 3.15, "Al141–O170": 2.8, "Al148–O210": 2.7, "Al150–O196": 3.11, "Al160–O219": 2.31}, "atoms_with_a_hole": [{"atom": "N232", "which": "added", "place": "1.0 Å into the amorphous Al₂O₃ from interface 1", "bonds_angstrom": {"N231": 1.089}, "iao_charge": 0.06}, {"atom": "In44", "which": "3.9 Å from the defect's centre", "place": "1.3 Å into the bixbyite In₂O₃ from interface 1", "bonds_angstrom": {"O102": 2.136, "O88": 2.19, "O99": 2.246, "O227": 2.262, "O216": 2.332, "In48": 2.884}, "iao_charge": 1.03, "In 3d shift, eV": {"HSE06": 1.22, "r²SCAN": 1.2}, "change_eV": {"HSE06": 1.32, "r²SCAN": 1.28}}, {"atom": "Al151", "which": "3.8 Å from the defect's centre", "place": "1.4 Å into the amorphous Al₂O₃ from interface 1", "bonds_angstrom": {"O115": 1.739, "O203": 1.788, "O227": 1.826, "O113": 1.858, "O224": 2.03}, "iao_charge": 1.31, "Al 2p shift, eV": {"HSE06": 0.27, "r²SCAN": 0.24, "PBEsol": 0.19}, "parts_of_PBEsol's_shift_eV": {"initial_state": 0.32, "final_state": -0.13}, "change_eV": {"HSE06": 1.41, "r²SCAN": 1.38, "PBEsol": 1.27}, "parts_of_PBEsol's_change_eV": {"initial_state": 1.32, "final_state": -0.05}}, {"atom": "O227", "which": "4.0 Å from the defect's centre", "place": "at interface 1", "bonds_angstrom": {"Al151": 1.826, "Al140": 1.849, "In44": 2.262, "In41": 2.343}, "iao_charge": -0.87, "O 1s shift, eV": {"HSE06": 1.53, "r²SCAN": 1.52, "PBEsol": 1.41}, "parts_of_PBEsol's_shift_eV": {"initial_state": 0.76, "final_state": 0.65}, "change_eV": {"HSE06": 1.77, "r²SCAN": 1.71, "PBEsol": 1.6}, "parts_of_PBEsol's_change_eV": {"initial_state": 1.63, "final_state": -0.03}}], "near_atoms_angstrom": {"N232": [0.22, 0.91, 0.08], "N231": [-0.49, 0.55, 0.83], "In48": [-0.71, -1.15, -1.91], "O115": [2.36, -0.33, 1.52], "O206": [-2.55, -1.55, -0.43], "O97": [-0.3, 0.66, -3.12], "O217": [-1.58, 2.84], "In45": [0.96, 2.13, -2.47], "O114": [-3.21, 1.22, -0.36], "Al143": [-3.39, -0.33], "O199": [-2.47, -1.74, 2.13], "Al151": [3.61, -1.0, 0.52], "O110": [0.87, 1.61, 3.37], "O118": [2.25, 2.97, -1.08], "In44": [1.57, -2.89, -2.15], "O227": [3.28, -2.1, -0.89], "O188": [0.35, 3.79, 1.22], "O120": [-3.38, 0.82, 1.99], "Al138": [-0.08, 2.99, 2.7], "Al147": [-3.11, 2.35], "O178": [-1.85, 2.82, 2.41], "O117": [-1.96, -4.02, -0.79]}, "PBEsol's initial-state changes of the near atoms' lines, with no hole, eV": {"In48 3d": 1.65, "O115 1s": 0.49, "O206 1s": 1.11, "O97 1s": 1.34, "O217 1s": -0.3, "In45 3d": 1.66, "O114 1s": 0.79, "Al143 2p": 0.58, "O199 1s": 1.27, "Al151 2p": 1.32, "O110 1s": 0.67, "O118 1s": 1.99, "In44 3d": 1.7, "O227 1s": 1.63, "O188 1s": 0.63, "O120 1s": 0.38, "Al138 2p": 0.81, "Al147 2p": 1.21, "O178 1s": 1.1, "O117 1s": 1.02}}], "agreement_of_the_functionals_on_the_changes": {"margin": 0.1, "all methods": {"on_each_atom's_sign": {"agree": 3, "disagree": 0}, "on_each_pair's_order": {"agree": 2, "disagree": 0, "too_close_to_tell": 1}}, "r²SCAN against HSE06": {"on_each_atom's_sign": {"agree": 3, "disagree": 0}, "on_each_pair's_order": {"agree": 2, "disagree": 0, "too_close_to_tell": 1}, "mean_difference": -0.0433, "mean_absolute_difference_as_percent_of_the_mean_size": 2.9, "mean_absolute_difference_in_changes_between_atoms_as_percent_of_their_mean_size": 6.7}, "PBEsol against HSE06": {"on_each_atom's_sign": {"agree": 2, "disagree": 0}, "on_each_pair's_order": {"agree": 1, "disagree": 0}, "mean_difference": -0.155, "mean_absolute_difference_as_percent_of_the_mean_size": 9.7, "mean_absolute_difference_in_changes_between_atoms_as_percent_of_their_mean_size": 8.3}}, "median minutes for one hole on 32 CPUs, with each functional starting from the last one's orbitals": {"PBEsol": 3.0, "r²SCAN": 3.4, "HSE06": 20.4}, "run_times": ["single points of the ground state in VASP, in PBEsol, then r²SCAN, then HSE06, 2 runs (229 to 230 atoms): 2,770 to 3,343 s each on 32 vCPUs (AMD EPYC).", "single points with a core hole in VASP, in PBEsol, then r²SCAN, then HSE06, 19 runs (229 to 230 atoms): 1,108 to 9,494 s each on 32 vCPUs (AMD EPYC, Intel Xeon).", "single points with a core hole in VASP, in PBEsol, then r²SCAN (229 atoms): 3,067 s on 32 vCPUs (AMD EPYC)."]}